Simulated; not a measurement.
{"material": "A free film of polar orthorhombic (Pca2₁) Hf0.5Zr0.5O2 with (111) faces, 5 layers of cations thick, at its crystal's own lattice, with 1 × (O added as a peroxide) on each face of the cell", "series": ["A free film of polar orthorhombic (Pca2₁) Hf0.5Zr0.5O2 with (111) faces, 5 layers of cations thick, at its crystal's own lattice, with both faces ended alike. What changes is the ending.", "A free film of a compound in the phase polar orthorhombic (Pca2₁) with (111) faces, 5 layers of cations thick, at its crystal's own lattice, with 1 × (O added as a peroxide) on each face of the cell. What changes is the compound.", "A free film of Hf0.5Zr0.5O2 with faces that come from the fluorite cube's {111}, 5 layers of cations thick, at its crystal's own lattice, with 1 × (O added as a peroxide) on each face of the cell. What changes is the phase and its face.", "A free film of polar orthorhombic (Pca2₁) Hf0.5Zr0.5O2 with (111) faces, 5 layers of cations thick, at its crystal's own lattice, with n × (O added as a peroxide) on each face of the cell. What changes is the number n."], "method": "Plane-wave PAW DFT in VASP 6.6.1, with static nuclei and a 600 eV cutoff, on a neutral periodic film of Zr10Hf10O42 with 14 Å of vacuum and a dipole correction. It was cut from the crystal's r²SCAN+rVV10 structure (indexed on a cell of 5.248, 5.039 and 5.061 Å at 90.0°, 90.2° and 90.0°), with a face of 7.142 × 7.275 Å at 60.9°. Hf and Zr fill alternate planes, which cross the film. Energies are on a 1×2 k-mesh that is shifted off Γ. Levels are on a 2×2 one with Γ, which can miss a band's edge, and so are HSE06's energies, as differences from r²SCAN+rVV10's. One-shot HSE06 is HSE06's energy and levels on r²SCAN+rVV10's orbitals, without self-consistency. There is no vibrational energy, substrate or electrode. The learned potential PET-MAD, with an electrostatic term of ours, relaxed 804 arrangements of a face on 1 cut of the crystal, with the inside held, and then 48 whole films. It also relaxed 2 starts made from the forms that like films take at another thickness or strain, in a smaller cell or in a like compound, or from its own with Hf and Zr exchanged. With steps from PET-MAD, r²SCAN+rVV10 relaxed 6 structures, and this is the lowest that keeps the phase. The others ended +0.02, +0.03, +0.06, -0.09 and +0.11 eV from it. No larger cell was searched, and no other phase unless this film or a like one fell into it. Every atom was free, with no symmetry. The other functionals' values are single points on that structure and on its crystal's. By our own marks, a film keeps its phase if at most a twentieth of its middle layers' bonds break, as few are new, and as vectors they lie within 0.35 Å of the crystal's on average. A bond that moves by over 1.2 Å counts as broken.", "known_errors": ["We have no measured energy for this sort of ending.", "The crystals' ionisation energies in HSE06, one-shot or self-consistent, against 9 from photoemission on oxides and GaN: 7% off on average (our mark is 10%), and 3 are too large in size; the changes between them are 71% off (mark 50%), and 24 of 27 go the right way. This missed our marks.", "A search with twice the effort, from another seed, found a lower form, by over 0.02 J/m², in 3 of 34 films with an ending or moved ions that keep their phase. The largest gain was 0.09 J/m², or 8% of their mean surface energy.", "The records give the forms so found, but a film with no such start may have missed as much.", "In PBEsol, Quantum ESPRESSO's energies for each area differ from VASP's by 1.1% on average, in 82 of our bare films.", "On average over the 306 of our bare Hf0.5Zr0.5O2 films that had both, one-shot HSE06 differs from self-consistent HSE06 by 0.2% in the energy for each area, +0.05 eV (+0.6%) in the ionisation energy and +0.13 eV (+2.4%) in the gap."], "doubts": ["Some of these results are doubtful; see the notes after them."], "thickness_at_the_crystal's_density_nm": 1.47, "r²SCAN+rVV10_phase": "Of the 53 bonds that its middle has as cut, it has broken 0, and it has made 0 new. As vectors they lie 0.11 Å from the crystal's. The coordination there is 6.6. So it keeps its phase. It is only metastable, as another film that was found lies 0.09 eV a cell (5 meV per cation) lower in r²SCAN+rVV10, at the same lattice. Of the 53 bonds that that one's middle has as cut, it has broken 0, and it has made 7 new. As vectors they lie 0.49 Å from the crystal's. The coordination there is 6.8. So it has left its phase, as it was cut. Of the compound's crystals that we calculated, each turned and strained to fit, the nearest to its middle is tetragonal (P4₂/nmc), with the atoms a root-mean-square 0.05 Å off, and the next is polar orthorhombic (Pca2₁), at 0.41 Å.", "energies": {"about": "The film's energy over that of its crystal and the gases, for the area of its two faces, so it's their mean. The cell takes up 1 O2, as free molecules at 0 K.", "excess_energy_J_per_m2": {"r²SCAN+rVV10": 1.691, "r²SCAN": 1.477, "PBEsol": 1.369, "LDA": 1.509, "one-shot HSE06": 1.413, "spread_as_percent_of_the_main_value": 19}, "the_compound's_usual_phase": "monoclinic (P2₁/c)", "the_film's_energy_over_that_phase's_crystal_and_the_gases_meV_per_cation": {"r²SCAN+rVV10": 517.7, "r²SCAN": 473.1, "PBEsol": 443.1, "LDA": 470.9, "one-shot HSE06": 466.5}, "its_own_crystal's_part_of_that_meV_per_cation": {"r²SCAN+rVV10": 38.7, "r²SCAN": 54.6, "PBEsol": 55.2, "LDA": 43.3, "one-shot HSE06": 66.1}, "coverage": "2.20 × (O added as a peroxide) per nm²", "energy_of_the_change_from_the_bare_film_eV": {"for": "each (O added as a peroxide)", "r²SCAN+rVV10": 0.081, "r²SCAN": 0.18, "PBEsol": 0.054, "LDA": -0.229, "one-shot HSE06": 0.334, "methods_agree_on_the_sign": "no"}}, "r²SCAN+rVV10_stress": {"about": "The film's stress beyond its crystal's, as the mean of its two faces. It's positive where a face would shrink, and x is along the cell's first axis.", "excess_stress_N_per_m": {"xx": 3.62, "yy": 3.88, "xy": 0.54}}, "r²SCAN+rVV10_polarisation": {"the_crystal's_bound_charge_by_formal_charges": "0.87 e on each face of the cell (31 μC/cm²), positive on the bottom", "cations'_mean_shift_against_the_anions_along_x_y_and_the_normal_A": {"in_the_crystal": [0.204, -0.127, -0.16], "in_the_film's_middle": [0.197, -0.108, -0.055]}, "about_that_shift": "The film's is the crystal's, plus the mean change in each middle cation's offset from the centre of the 8 anions that are its nearest in the unstrained crystal. ", "that_shift_in_the_middle_along_the_crystal's_as_percent_of_it": 75}, "levels_eV": {"the_top's_vacuum_over_the_bottom's": {"r²SCAN+rVV10": 1.89, "r²SCAN": 1.89, "PBEsol": 1.72, "LDA": 1.73}, "about_the_edges": "Against the vacuum beside each face. The film's own edges are its last filled and first empty levels, wherever in the film they lie. The crystal's edges are those of the bulk, placed by the mean potential at the middle layers' cations, so they leave out surface states and confinement.", "the_film's_own_edges": {"r²SCAN+rVV10": {"top": {"ionisation_energy": 6.95, "electron_affinity": 4.94}, "bottom": {"ionisation_energy": 5.06, "electron_affinity": 3.05}, "gap": 2.02}, "one-shot HSE06": {"top": {"ionisation_energy": 7.84, "electron_affinity": 4.36}, "bottom": {"ionisation_energy": 5.95, "electron_affinity": 2.47}, "gap": 3.48}}, "the_crystal's_edges": {"r²SCAN+rVV10": {"top": {"ionisation_energy": 8.39, "electron_affinity": 3.85}, "bottom": {"ionisation_energy": 6.51, "electron_affinity": 1.96}, "gap": 4.55}, "one-shot HSE06": {"top": {"ionisation_energy": 9.14, "electron_affinity": 3.37}, "bottom": {"ionisation_energy": 7.25, "electron_affinity": 1.48}, "gap": 5.78}}, "change_in_the_crystal's_ionisation_energy_from_the_bare_film_as_the_faces'_mean": {"r²SCAN+rVV10": 0.14, "one-shot HSE06": 0.14, "methods_agree_on_the_sign": "yes"}, "a_triplet's_energy_over_this_state_in_r²SCAN+rVV10": "about 3.2. "}, "r²SCAN+rVV10_structure": {"about": "Coordinations are Hoppe's effective ones, with their weighted bond lengths. An anion's charge is Bader's, with its hydrogens'. A face's anions are those down to 1.2 Å under its outer layer of cations.", "space_group_within_0.05_A": "P1", "its_cut_leaves_two_like_faces": false, "the_crystal": {"coordination": 6.8, "bond_A": 2.139, "bader_charge_e": 2.67, "anions": ["4 O on 3 cations at 2.11 Å, -1.33 e", "4 O on 4 cations at 2.18 Å, -1.35 e"]}, "layers_of_cations_from_the_top": {"coordination": [6.1, 6.6, 6.6, 6.6, 6.2], "bond_A": [2.141, 2.13, 2.13, 2.129, 2.145], "bader_charge_e": [2.65, 2.68, 2.67, 2.67, 2.65]}, "spacings_between_them_A": [2.973, 2.962, 2.963, 2.989], "their_changes_from_the_crystal's_percent": [0.8, 0.5, 0.5, 1.3], "each_face's_anions_and_any_foreign_ones_inside": {"top": ["1 O on 2 cations at 2.00 Å, -1.27 e", "4 O on 3 cations at 2.14 Å, -1.32 e", "2 O on 4 cations at 2.21 Å, -1.33 e", "2 O of a peroxide on 2 cations at 2.21 Å, -0.67 e"], "bottom": ["5 O on 3 cations at 2.16 Å, -1.33 e", "2 O on 4 cations at 2.19 Å, -1.34 e", "2 O of a peroxide on 2 cations at 2.24 Å, -0.70 e"]}, "cell_A": [[7.142, 0.0, 0.0], [3.541, 6.355, 0.0], [0.0, 0.0, 28.7]], "fractional_positions": {"O": "0.4270 0.3135 0.7555; 0.2298 0.2971 0.7524; 0.7711 0.9270 0.7339; 0.3047 0.8741 0.7309; 0.8091 0.3260 0.7299; 0.1465 0.6442 0.7043; 0.6613 0.6817 0.6856; 0.1277 0.2021 0.6737; 0.5288 0.2661 0.6698; 0.9411 0.9668 0.6425; 0.4032 0.6414 0.6330; 0.9775 0.5525 0.6290; 0.4720 0.9979 0.6269; 0.8021 0.3421 0.6014; 0.3301 0.3589 0.5812; 0.7878 0.8713 0.5712; 0.1842 0.9520 0.5674; 0.5876 0.6477 0.5401; 0.0616 0.3337 0.5283; 0.6442 0.2293 0.5252; 0.1331 0.6793 0.5236; 0.4610 0.0261 0.4987; 0.9916 0.0402 0.4780; 0.4448 0.5537 0.4680; 0.8333 0.6423 0.4640; 0.2497 0.3305 0.4361; 0.7199 0.0178 0.4251; 0.3066 0.9130 0.4222; 0.7943 0.3627 0.4205; 0.1159 0.7111 0.3988; 0.6521 0.7226 0.3723; 0.1038 0.2418 0.3642; 0.5071 0.3177 0.3597; 0.9148 0.0211 0.3321; 0.3614 0.7128 0.3283; 0.9669 0.5929 0.3188; 0.4439 0.0502 0.3170; 0.7677 0.4032 0.2813; 0.3068 0.4059 0.2690; 0.7681 0.9083 0.2630; 0.1562 0.0067 0.2553; 0.3570 0.8105 0.2445", "Hf": "0.9889 0.0034 0.7109; 0.9735 0.4915 0.7037; 0.6539 0.6841 0.6098; 0.6496 0.1680 0.6059; 0.3228 0.3611 0.5056; 0.3106 0.8507 0.5023; 0.9830 0.0430 0.4020; 0.9664 0.5381 0.3998; 0.6318 0.7325 0.2986; 0.6315 0.2036 0.2951", "Zr": "0.4709 0.0462 0.7106; 0.4703 0.5378 0.7073; 0.1434 0.2153 0.6028; 0.1321 0.7085 0.5996; 0.8020 0.9019 0.5001; 0.7893 0.3938 0.4972; 0.4595 0.5826 0.3965; 0.4493 0.0779 0.3939; 0.1229 0.2787 0.2952; 0.1191 0.7570 0.2868"}}, "notes_on_the_results": {"doubts": ["By formal charges, the crystal's polarisation and any moved ions leave over 11 μC/cm² on each face. So its energy and stress include those of the field and the changed polarisation throughout it, and aren't its faces' own.", "No barrier towards the lower film was calculated, so this one may only rest on a shoulder on the way there."]}, "run_times": ["a crystal's r²SCAN+rVV10 relaxation in VASP, with steps from PET-MAD, 5 runs (12 to 24 atoms): 246 to 776 s each on 16 vCPUs (AMD EPYC, Intel Xeon).", "a search of the faces with the learned potential PET-MAD, 5 runs (60 to 62 atoms): 336 to 616 s each on 16 vCPUs (AMD EPYC).", "a film's r²SCAN+rVV10 relaxation in VASP, with steps from PET-MAD, 9 runs (60 to 62 atoms): 711 to 1,293 s each on 16 vCPUs (AMD EPYC, Intel Xeon).", "relaxations with the learned potential PET-MAD, 3 runs (60 to 62 atoms): 45 to 122 s each on 8 vCPUs (Intel Xeon).", "a film's single points in VASP, in r²SCAN+rVV10, r²SCAN, PBEsol and the LDA, with Bader's charges by critic2, 2 runs (60 to 62 atoms): 1,193 to 1,282 s each on 16 vCPUs (AMD EPYC, Intel Xeon).", "a film's r²SCAN+rVV10 single point in VASP, as a triplet (62 atoms): 3,935 s on 16 vCPUs (AMD EPYC).", "a film's one-shot HSE06 single point in VASP, after one in r²SCAN+rVV10, 2 runs (60 to 62 atoms): 1,183 to 1,616 s each on 16 vCPUs (Intel Xeon).", "a crystal's single points in VASP, in r²SCAN+rVV10, r²SCAN, PBEsol and the LDA, with Bader's charges by critic2 (12 atoms): 248 s on 8 vCPUs (AMD EPYC).", "a crystal's one-shot HSE06 single point in VASP, after one in r²SCAN+rVV10, 3 runs (12 atoms): 174 to 248 s each on 8 vCPUs (AMD EPYC).", "a crystal's single points in VASP, in r²SCAN+rVV10, r²SCAN, PBEsol and the LDA, with Bader's charges by critic2, 2 runs (12 atoms): 169 to 322 s each on 16 vCPUs (AMD EPYC).", "a molecule's r²SCAN+rVV10 relaxation in VASP, with steps from PET-MAD, and its single points in the other functionals (2 atoms): 832 s on 16 vCPUs (AMD EPYC)."]}